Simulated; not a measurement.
{"formula": "RhIr2Pt", "space_group": "Pmm2", "property": "Bader charges", "method": {"name": "r²SCAN, with Bader's analysis of the density", "program": "our DFT code", "known_error": "In our tests on over 100 crystals, our DFT code's and VASP's mean charges of an element differed by 0.01 e in the median, and by about 0.3 e at most, in perchlorates, where our DFT code's match a calculation with all the electrons."}, "notes": ["A Bader charge is not an oxidation state: in a salt it's usually smaller, and in an alloy it also counts how the atoms share the space.", "Our own script averages the atoms' charges, and gives any maximum of the density on a bond between two like atoms of a non-metal or metalloid to those atoms.", "Electrons between the atoms, as in an electride, count as an atom's unless the density has a maximum there.", "The values leave out spin–orbit coupling."], "structure": {"cell": {"a": 2.726, "b": 3.849, "c": 5.463}, "sites": [["Rh", "1a", 0, 0, 0], ["Ir", "1a", 0, 0, 0.4862], ["Ir", "1d", 0.5, 0.5, 0.2477], ["Pt", "1d", 0.5, 0.5, 0.7453]], "relaxed_in": "r²SCAN", "starting_structure": "a calculated one from the Alexandria database"}, "values": {"mean_charges_e": {"Rh": 0.14, "Ir": 0.02, "Pt": -0.19}, "mean_basin_volumes_Å3": {"Rh": 13.2, "Ir": 14.5, "Pt": 15.1}}, "ground_state": {"method": "r²SCAN", "program": "our DFT code", "energy_above_hull_meV_per_atom": 26, "magnetic_order": "none"}, "run_times": {"this_property": ["Our DFT code, r²SCAN single point with Bader charges (4 atoms, 3,564 k-points): 73 s on 4 vCPUs (Intel Xeon)."]}}